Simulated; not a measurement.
{"material": "amorphous Al₈₀Si₁₂B₈ oxynitride with 27% N", "family": "silicate glasses and oxynitrides", "design": {"base": "Al", "second": "Si", "second_percent": 12, "third": "B", "third_percent": 8, "fourth": null, "fourth_percent": 0, "nitrogen": 27}, "nominal_atomic_percent": {"Al": 33.69, "B": 3.37, "N": 15.63, "O": 42.26, "Si": 5.05}, "method": "One cell of this glass, which learned potentials quenched from the melt and DFT then relaxed. One cell's values scatter about the glass's. Springs kept the hot anions from pairing. So fast a quench leaves more disorder than a real glass has, and the composition may really crystallise or unmix. VASP then calculated the cells in r²SCAN+rVV10 at one k-point, without spin. A cell counts as relaxed if no force is over 0.15 eV/Å. A learned potential proposes how the ions follow a strain or a field, and directions in which it slides are pinned. That can leave one cell's modulus a fifth too high. The moduli are Voigt's averages, an upper bound. Neighbours are counted within 1.32 times the cation's usual distance to its three nearest anions, and their means are over the cations. The mean bond length averages each kind of bond's median. The formation energy is from the elements' crystals and molecules, whose runs had their own cutoff and k-meshes, with no correction. The electrons' responses are plain r²SCAN's. The spectrum is of independent electrons on a finer mesh, with the empty bands raised by HSE06's shift. Tauc's line is fitted where α is 30,000 to 200,000 per cm, and no gap is given where it ends well below the cells' lowest transitions. The index is at 633 nm, from ε∞ in a finite field, with that spectrum's dispersion.", "check_against_measurements": {"summary": "Against measurements on dense films and bulk glasses of oxides and oxynitrides, this method's mean error, and its root-mean-square error in a change, were: density 1% low and 5% (45 cases); Young's modulus 18% low and 21% (29 cases); index 1% high and 3% (34 cases); dielectric constant κ 3% low and 37% (76 cases); Tauc gap 13% low and 23% (31 cases, and 1 with no value). Over amorphous materials of all sorts, they were 1% high and 2% for 50 bond lengths, and 1% high and 13% for 53 coordination numbers. No formation energy or thermal conductivity was compared.", "properties": {"density": {"bar": "met", "least_change_taken_as_resolved": "12%"}, "Young's modulus": {"bar": "missed, with an error in a change of 21% (23% among films), against a bar of 11% and 64% for predicting no change", "least_change_taken_as_resolved": "26%"}, "refractive index": {"bar": "missed, with an error in a change of 4.1% among films, against a bar of 3.5% and 19% for predicting no change", "least_change_taken_as_resolved": "7%"}, "dielectric constant κ": {"bar": "missed, with an error in a change of 37% (45% among films), against a bar of 15% and 90% for predicting no change", "least_change_taken_as_resolved": "45%"}, "Tauc gap": {"bar": "missed, with an error in a change of 23%, against a bar of 9% and 39% for predicting no change", "least_change_taken_as_resolved": "26%"}, "mean bond length": {"bar": "missed, with an error in a change of 2.7% among films, against a bar of 2% and 22% for predicting no change", "least_change_taken_as_resolved": "4%"}, "mean coordination number": {"bar": "missed, with an error in a change of 13% (15% among films), against a bar of 10% and 69% for predicting no change", "least_change_taken_as_resolved": "17%"}}}, "caution": "Some of these results are doubtful; see the notes after them.", "atoms_in_the_cell": {"Al": 34, "B": 3, "N": 15, "O": 43, "Si": 5}, "density_g_per_cm3": 2.966, "youngs_modulus_gpa": 172.801, "mean_coordination": 4.286, "mean_bond_length_angstrom": 1.798, "formation_energy_ev_per_atom": -2.588, "static_dielectric_constant": 7.616, "refractive_index": 1.756, "tauc_gap_ev": 4.887, "bulk_modulus_gpa": 136.9, "shear_modulus_gpa": 66.997, "electronic_dielectric_constant": 3.02, "hse06_gap_between_levels_at_gamma_ev": 4.292, "failures": [], "structure_from_the_learned_potential": {"cubic_cell_side_angstrom": 10.37, "positions_angstrom": {"Al": [[7.4, 4.962, 0.529], [0.163, 6.972, 8.2], [7.882, 8.014, 9.496], [10.33, 2.46, 4.171], [4.972, 2.697, 4.874], [3.232, 3.58, 7.981], [7.658, 9.322, 4.357], [6.812, 10.22, 8.671], [0.166, 1.827, 7.131], [7.678, 7.065, 1.987], [4.286, 0.979, 2.171], [10.139, 7.572, 3.605], [9.578, 9.342, 6.261], [10.074, 1.174, 1.413], [8.812, 6.118, 6.093], [2.817, 8.687, 0.435], [5.965, 4.811, 2.602], [2.511, 1.144, 0.075], [5.249, 6.426, 10.093], [2.842, 0.62, 5.037], [7.238, 10.117, 1.457], [2.174, 5.838, 0.18], [0.426, 4.321, 8.194], [3.369, 6.77, 7.31], [7.308, 2.01, 2.757], [3.744, 1.003, 7.624], [4.446, 3.549, 10.325], [6.136, 7.486, 6.997], [6.188, 2.217, 7.847], [6.827, 4.336, 6.285], [2.723, 7.968, 4.351], [8.842, 4.692, 3.706], [1.446, 10.162, 2.604], [1.825, 9.379, 7.807]], "B": [[1.416, 3.484, 1.236], [3.899, 5.239, 5.503], [2.226, 2.664, 6.107]], "N": [[2.969, 10.211, 1.541], [5.52, 4.749, 0.733], [1.825, 4.688, 1.75], [0.207, 9.776, 1.279], [7.059, 6.79, 0.156], [7.638, 1.414, 8.688], [7.771, 5.236, 2.309], [6.491, 2.323, 5.996], [3.624, 2.338, 6.276], [1.826, 7.611, 7.63], [4.068, 6.86, 5.501], [9.665, 8.003, 9.515], [1.44, 3.264, 7.098], [1.459, 6.864, 3.687], [1.046, 2.317, 0.696]], "O": [[4.038, 1.341, 3.912], [9.065, 6.446, 4.339], [0.849, 5.552, 9.365], [9.867, 5.471, 7.341], [8.78, 2.901, 3.317], [3.137, 4.552, 9.598], [1.53, 1.907, 5.142], [9.486, 7.445, 1.899], [9.842, 2.816, 8.462], [5.336, 0.524, 8.013], [0.475, 1.23, 3.041], [2.749, 1.824, 8.799], [7.085, 6.11, 6.665], [9.469, 9.049, 4.455], [7.332, 8.757, 2.648], [7.996, 10.187, 6.205], [7.044, 8.578, 8.015], [4.911, 3.14, 8.631], [7.313, 3.829, 7.976], [8.336, 1.138, 1.495], [3.353, 5.052, 6.88], [7.494, 0.748, 4.085], [8.293, 4.447, 5.37], [9.385, 1.911, 5.728], [3.037, 4.743, 4.378], [5.693, 6.425, 3.269], [4.917, 6.944, 8.258], [6.37, 8.279, 5.211], [0.364, 0.01, 7.207], [3.724, 7.124, 0.272], [5.169, 4.496, 5.407], [9.455, 7.728, 6.788], [2.474, 9.793, 9.415], [2.993, 10.125, 6.635], [1.455, 7.525, 0.7], [3.885, 2.157, 0.859], [5.942, 3.155, 3.28], [7.113, 9.481, 10.254], [0.39, 4.249, 3.957], [8.376, 3.677, 10.34], [1.949, 9.615, 4.252], [4.224, 8.578, 3.608], [5.997, 0.827, 1.99]], "Si": [[7.804, 1.351, 5.606], [8.278, 2.904, 8.953], [5.175, 7.508, 4.323], [10.331, 8.242, 0.66], [1.708, 5.177, 3.475]]}}, "structure_relaxed_by_dft": {"cubic_cell_side_angstrom": 10.364, "positions_angstrom": {"Al": [[7.403, 4.958, 0.526], [0.158, 6.969, 8.185], [7.876, 8.011, 9.489], [10.319, 2.455, 4.165], [4.965, 2.694, 4.873], [3.225, 3.582, 7.986], [7.653, 9.312, 4.36], [6.797, 10.214, 8.68], [0.188, 1.828, 7.103], [7.693, 7.056, 1.979], [4.276, 0.983, 2.171], [10.137, 7.564, 3.607], [9.573, 9.335, 6.255], [10.062, 1.186, 1.407], [8.806, 6.109, 6.086], [2.834, 8.689, 0.425], [5.969, 4.807, 2.593], [2.507, 1.148, 0.075], [5.255, 6.415, 10.084], [2.83, 0.628, 5.04], [7.23, 10.105, 1.466], [2.173, 5.848, 0.182], [0.422, 4.315, 8.194], [3.365, 6.761, 7.314], [7.295, 2.006, 2.754], [3.733, 1.002, 7.628], [4.445, 3.551, 10.318], [6.143, 7.485, 6.996], [6.187, 2.22, 7.853], [6.823, 4.331, 6.284], [2.721, 7.966, 4.365], [8.834, 4.682, 3.704], [1.449, 10.159, 2.593], [1.825, 9.367, 7.793]], "B": [[1.419, 3.485, 1.235], [3.898, 5.234, 5.505], [2.226, 2.686, 6.098]], "N": [[2.971, 10.21, 1.525], [5.526, 4.747, 0.733], [1.838, 4.693, 1.749], [0.208, 9.783, 1.268], [7.062, 6.78, 0.152], [7.624, 1.412, 8.701], [7.772, 5.231, 2.307], [6.48, 2.318, 5.997], [3.615, 2.33, 6.274], [1.814, 7.603, 7.596], [4.056, 6.85, 5.491], [9.661, 8.002, 9.5], [1.442, 3.284, 7.09], [1.462, 6.855, 3.699], [1.038, 2.324, 0.688]], "O": [[4.025, 1.35, 3.912], [9.057, 6.439, 4.334], [0.851, 5.554, 9.358], [9.848, 5.463, 7.345], [8.764, 2.892, 3.324], [3.141, 4.559, 9.599], [1.507, 1.905, 5.152], [9.494, 7.444, 1.896], [9.844, 2.796, 8.443], [5.325, 0.526, 8.018], [0.471, 1.228, 3.035], [2.742, 1.838, 8.798], [7.084, 6.104, 6.664], [9.466, 9.037, 4.455], [7.326, 8.737, 2.651], [7.995, 10.18, 6.198], [7.039, 8.582, 8.009], [4.906, 3.14, 8.626], [7.311, 3.822, 7.973], [8.324, 1.133, 1.499], [3.355, 5.044, 6.888], [7.477, 0.743, 4.082], [8.293, 4.437, 5.371], [9.377, 1.908, 5.72], [3.031, 4.714, 4.386], [5.671, 6.405, 3.273], [4.922, 6.935, 8.248], [6.369, 8.265, 5.215], [0.365, 0.009, 7.199], [3.738, 7.126, 0.272], [5.169, 4.485, 5.42], [9.441, 7.719, 6.781], [2.486, 9.792, 9.392], [2.992, 10.116, 6.627], [1.466, 7.533, 0.685], [3.883, 2.164, 0.863], [5.938, 3.154, 3.279], [7.084, 9.465, 10.258], [0.386, 4.241, 3.944], [8.391, 3.678, 10.334], [1.946, 9.614, 4.244], [4.221, 8.584, 3.615], [5.984, 0.817, 1.994]], "Si": [[7.795, 1.352, 5.6], [8.285, 2.894, 8.948], [5.17, 7.5, 4.319], [10.331, 8.249, 0.65], [1.713, 5.172, 3.474]]}}, "notes_on_the_results": {"known_limit": "Over the 6 cells of amorphous Al₈₀Si₁₂B₈ oxynitride with 27% N, 2 of the 20 B atoms have only two neighbours. The learned potential's fast quench often leaves such atoms, so boron's coordination here, and the properties that depend on it, needn't be a real glass's."}, "run_times": ["melt and quench on the learned potential PET-MAD-S 1.6 (with VASP's single points, to correct its pressure), 6 runs (100 to 102 atoms): 3,529 to 7,956 s each on 4 vCPUs (AMD EPYC, Intel Xeon).", "r²SCAN+rVV10 relaxation in VASP, 6 runs (100 to 102 atoms): 218 to 386 s each on 16 vCPUs (AMD EPYC).", "r²SCAN response to a field in VASP, 4 runs (100 to 102 atoms): 355 to 821 s each on 16 vCPUs (AMD EPYC, Intel Xeon).", "r²SCAN+rVV10 force constants in VASP, 4 runs (100 to 102 atoms): 462 to 1,115 s each on 16 vCPUs (AMD EPYC).", "r²SCAN+rVV10 elastic constants in VASP, 6 runs (100 to 102 atoms): 503 to 954 s each on 16 vCPUs (AMD EPYC, Intel Xeon).", "HSE06 levels in VASP, 4 runs (100 to 102 atoms): 113 to 123 s each on 16 vCPUs (AMD EPYC).", "r²SCAN optical spectrum in VASP, 4 runs (100 to 102 atoms): 408 to 582 s each on 16 vCPUs (AMD EPYC)."]}